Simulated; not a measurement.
{"formula": "ZrAu2", "space_group": "I4/mmm", "property": "electron–phonon coupling and superconductivity", "method": {"name": "An attempt at harmonic phonons and their coupling to the electrons by linear response in r²SCAN, without spin–orbit coupling, and then at the isotropic Eliashberg equations, with an assumed μ* of 0.13, the conventional value (arXiv:cond-mat/9604124), which we take at the phonons' root mean square energy", "program": "dft", "known_error": "In our tests on 39 superconductors it gave 0.3 to 5.5 times the measured transition temperature, and typically 1.3 times, on 20 its λ was typically 1.5 times the value inferred from experiment, and a few metals that hardly superconduct, or don't, got transitions of up to 12 K."}, "notes": ["The DFT code relaxed the crystal again in r²SCAN, where its volume is the same. Linear response gave its harmonic phonons and their coupling to the electrons, on a mesh that stands for a supercell 18 Å wide. The electrons' smearing of 0.4 eV, with which the phonons were calculated, can hide a weak charge-density wave. For the sums over the Fermi surface, the phonons and their coupling were interpolated onto a much denser mesh."], "caution": "Some of these results are doubtful; see the notes after them.", "structure": {"cell": {"a": 3.572, "c": 8.819}, "sites": [["Zr", "2a", 0, 0, 0], ["Au", "4e", 0, 0, 0.3317]], "relaxed_in": "r²SCAN", "starting_structure": "a calculated one from the Materials Project"}, "values": {"electron_phonon_coupling_lambda": null, "superconducting_temperature_K": null}, "ground_state": {"method": "r²SCAN", "program": "dft", "energy_above_hull_meV_per_atom": 0, "magnetic_order": "antiferromagnetic", "kind_of_order_is_decided_in_this_method": false}, "notes_on_the_results": {"notes": ["No value is given. The ground state has moments, which a run in PBEsol didn't keep, and this calculation is of the crystal without them.", "The run's numbers follow all the same. They may be far off.", "Coupling: λ = 0.42, with 0.67 states per eV per atom at r²SCAN's Fermi level. The density of states is averaged over much less than 0.1 eV, and a mean over that range differs from it. The phonons that couple have a logarithmic mean of 6.4 meV and a root mean square of 10.6 meV, so λ⟨ω²⟩ = 48 meV². That product goes inversely as the mass of the atoms that move, so it weighs light atoms most, and compares the strength of scattering only between crystals of like masses. The highest phonon is 25.2 meV.", "Phonons under 8.4 meV give half of λ. By wavevector, the 21% of the zone that couples most strongly gives half. The three lowest of the 9 branches give 68%. By the atoms that move, Zr gives 0.07 and Au gives 0.35.", "Transition: the isotropic Eliashberg equations give 0.15 K with an assumed repulsion of μ* = 0.13 at the phonons' root mean square energy, 0.34 K with 0.10 and none down to 0.1 K with 0.16. McMillan's formula gives 0.21 K, and Allen and Dynes's 0.21 K.", "The anisotropic equations, which let the gap vary over the Fermi surface as it can in a clean crystal, and follow the density of states away from the Fermi level, give 0.27 K. At a quarter of that temperature, the middle 90% of the states at the Fermi level have gaps of 0.024 to 0.060 meV, a spread of 103% of their mean. With a transition under 1 K, that spread is unsure, and isn't among the values.", "The coupling makes the electrons 1 + λ = 1.42 times as heavy, and with that their heat capacity over the temperature is γ = 6.73 mJ/(mol K²) per formula unit. The bands alone give a plasma energy of E = 2.6 eV and a Fermi speed of v = 0.27 × 10⁶ m/s, in the mean over directions. Without defects, the London penetration depth is then ħc√(1 + λ)/E = 89 nm. Mitrović's fit gives a superconducting gap of Δ = 0.0226 meV for the isotropic transition, and so a coherence length of ħv/(πΔ(1 + λ)) = 1780 nm.", "With an eighth of the points on the mesh for the Fermi surface, λ comes out 12% higher, and the transition within 0.1 K. That is usually mostly the coarser mesh's own error, and no error bar. The full mesh's density of states is within 3% of the converged one. There were 2 runs, in which the phonons' mesh, the k-points and the Fermi surface's mesh stood for supercells of the following widths. At 13, 27 and 80 Å, the softest phonons depended much on their interpolation, and λ was 0.44. The run at 18, 36 and 107 Å gave this result. At q = (0.5, 0, 0.5) in the reciprocal axes of the cell that is given, where a distortion would double the primitive cell, the phonons are merely interpolated, so an instability there could be missed. Plainly interpolated, some phonons would be imaginary, and only their correction on a finer mesh of k-points makes them real, so λ is rougher than usual.", "The Fermi level lies on a narrow peak, where the density of states is 31% above its mean over about 0.2 eV either way. The smeared phonons don't feel that peak, and scattering would wash it out, so λ may be too high. Spin–orbit coupling is left out, which may matter with Au.", "The remaining notes are on the crystal's structure and ground state.", "The magnetic order is undecided, since the lowest states are too close to rank with confidence. DFT often gives a metal weak moments that the real one lacks, so this one's may not be real."]}, "run_times": {"this_property": ["r²SCAN single point (3 atoms, 147 k-points): 4 s on 4 vCPUs (AMD EPYC).", "r²SCAN relaxation (3 atoms, 864 k-points, 4 steps): 9 s on 4 vCPUs (AMD EPYC).", "r²SCAN relaxation (3 atoms, 4,000 k-points, 3 steps): 11 s on 16 vCPUs (AMD EPYC).", "r²SCAN DFPT electron–phonon coupling with its ground state, Boltzmann resistivity and Eliashberg equations (3 atoms, 256 k-points, 32-point q-mesh, 6,912-point fine k- and q-mesh): 30 min on 16 vCPUs (AMD EPYC).", "r²SCAN DFPT electron–phonon coupling with its ground state, Boltzmann resistivity and Eliashberg equations (3 atoms, 600 k-points, 75-point q-mesh, 16,200-point fine k- and q-mesh): 44 min on 60 vCPUs (Intel Xeon).", "Together these used 52 vCPU-hours."]}}